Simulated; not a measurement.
{"formula": "NbV2S", "space_group": "Cmcm", "property": "electric field gradients and quadrupole couplings", "method": {"name": "r²SCAN", "program": "dft", "known_error": "In our tests on 74 crystals, 83 quadrupole couplings of various elements lay typically 10% from the measured ones, and within 25% four times in five, though small ones can be far off."}, "notes": ["The gradients are for atoms at rest. Vzz is the tensor's principal value of largest size. A coupling is the size of eQVzz/h, for the isotope's tabulated quadrupole moment Q (Stone, IAEA, INDC(NDS)-0833, 2021)."], "caution": "Some of these results are doubtful; see the notes after them.", "structure": {"cell": {"a": 3.283, "b": 9.221, "c": 7.227}, "sites": [["Nb", "4c", 0, 0.0462, 0.25], ["V", "8f", 0, 0.3515, 0.0537], ["S", "4c", 0, 0.7615, 0.25]], "relaxed_in": "r²SCAN", "starting_structure": "a calculated one from the Alexandria database"}, "values": {"sites": {"Nb": {"Vzz_1e21_V_per_m2": 6.6, "asymmetry": 0.06, "Vzz_axis": "along b (towards a neighbouring S)", "isotope": "93Nb", "quadrupole_coupling_size_MHz": 51.1, "highest_NQR_line_MHz": 8.51}, "V": {"Vzz_1e21_V_per_m2": -2.38, "asymmetry": 0.09, "isotope": "51V", "quadrupole_coupling_size_MHz": 2.99, "highest_NQR_line_MHz": 0.641}, "S": {"Vzz_1e21_V_per_m2": 2.27, "asymmetry": 0.51, "isotope": "33S", "quadrupole_coupling_size_MHz": 3.81, "highest_NQR_line_MHz": 1.99}}}, "ground_state": {"method": "r²SCAN", "program": "dft", "energy_above_hull_meV_per_atom": 50, "magnetic_order": "none"}, "notes_on_the_results": {"notes": ["By Löwdin's projections, Nb's d orbitals hold 4.49 electrons, and dxy + dx²−y² − (dxz + dyz)/2 − dz² is +0.13, with z along the axis of Vzz. These counts move charge from anions to cations, so they compare only between sites with like neighbours, and to about 0.03 electron. A positive imbalance makes Vzz more positive, but uneven p orbitals, which aren't counted, often outweigh it.", "At V and S, a coarser mesh of k-points may change the gradient by up to a quarter, or by 0.04 × 10²¹ V/m² where it is small."]}, "run_times": {"this_property": ["r²SCAN single point with electric field gradients, 2 runs (8 atoms): 11 s (1,800 k-points) and 19 s (3,456 k-points) on 16 vCPUs (AMD EPYC).", "r²SCAN single point (8 atoms, 800 k-points): 22 s on 4 vCPUs (AMD EPYC).", "Together these used 9.5 vCPU-minutes."]}}